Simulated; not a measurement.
{"stack_from_the_bottom_up": "Ru(0001) | AlAu2-terminated AuAl(101)", "subject": "The electrical resistance and the adhesion of a clean, sharp join of two conductors, as at the floor of a via in a chip's wiring.", "series": ["Sharp joins with Ru(0001) (what changes is the other conductor, and with it the match of the lattices)", "Sharp joins with AlAu2-terminated AuAl(101) (what changes is the other conductor, and with it the match of the lattices)"], "method": {"structure": "Plane-wave PAW r²SCAN in our DFT code, at 0 K, with a smooth cutoff centred on 450 eV and no spin–orbit coupling. The slab has 98 atoms and 63 Å², with vacuum beyond it and a dipole correction. Its crystals share one plane lattice, at which each bulk was relaxed along the normal. Each lead's outer planes keep that bulk's spacing, and the upper ones move as one block. The rest was relaxed with 12 k-points in the plane and 0.2 eV of Gaussian smearing, without spin.", "search": "The learned potentials PET-MAD-XS and PET-MAD proposed forms, in 360 relaxations and short anneals. Those varied each crystal's translation and twin, and the number of each lead's atoms at its face (by whole formula units), which come from or go to its bulk. 2 of 2 independent searches ended within 0.01 J/m² of PET-MAD's lowest. r²SCAN relaxed 5 forms, and the lowest that kept both leads' crystals whole is given. The faces, their terminations and orientation, and the repeat were chosen, and not searched. The interfaces were kept sharp, so mixing and reaction weren't tried.", "resistance": "Landauer transmission at zero bias between two semi-infinite perfect crystals, from plane-wave PAW DFT in our DFT code, in r²SCAN, PBEsol, LAK (the meta-GGA of Lebeda, Aschebrock and Kümmel) and PBEsol+SOC (with spin–orbit coupling), all on one structure. The junction's potential comes from a slab of 186 atoms, with about 15 Å or more of each crystal, k-points that span 38 Å or more, a Gaussian smearing of 0.1 eV and no search for lower electronic states. Each crystal's potential comes from a bulk run of its own. The plane waves fade out smoothly around 450 eV in r²SCAN, 360 eV in PBEsol, 570 eV in LAK and 360 eV in PBEsol+SOC. The conductance per area, G, is averaged over the electrons' energies at 300 K, with the atoms at rest, and is summed over 86 inequivalent k-points in r²SCAN, on a fixed mesh of 14×12. With G₁ and G₂ the perfect crystals' ballistic conductances, the specific resistance is 1/G − (1/G₁ + 1/G₂)/2, a formula that takes the arriving electrons' directions to be randomised. 1 fΩ m² is 10⁻¹⁵ Ω m².", "adhesion": "The work of adhesion parts two materials. A bare lead is left with a perfect, pure face, for which any atoms come from or go to its bulk. Each half keeps the stack's plane lattice, and was shaken and relaxed by r²SCAN, with no search for reconstructions. The energies are single points with 28 k-points and 0.15 eV of smearing, extrapolated to none, each with a search for lower electronic states, which tries other magnetic orders in r²SCAN only. PBEsol and RPBE use r²SCAN's structures, scaled evenly to their own mean volume of the two leads."}, "checks_and_errors": {"resistance": "This method missed its lab check. On sharp joins of 27 pairs of elemental metals, the main method differed from the resistances measured in cold, mostly sputtered multilayers by a factor of 1.8 on average, with 16 too high, and several off by over threefold. A magnet counted by a quarter of the sum of its two spins' resistances. Without the 4 pairs that mix most in those samples the mean factor was 1.6. Where two pairs' measurements differ by over 75%, it ordered them rightly 83% of the time. Through a layer of h-BN it was many orders of magnitude under the one measurement, whose transferred sheet may not have been in clean contact. We found no usable measurement for a conducting liner, a residue or a compound's join. As a second code, SIESTA with TBtrans repeated 88 of our smaller junctions in PBEsol, on the same structures and by the same formula. Of those, 53 had a liner or residue, and 81 were drawn at random. It gave no result on 2 more. It hadn't finished 2 more. Our DFT code's whole resistance differed from SIESTA's by a median 1.9%, and by at most 17%.", "adhesion": "Works of adhesion missed our lab check, on 12 similar pairs, nearly all with Cu. Clean cells at 0 K differed from the measurements, most of which were made hot, by 99% of their size on average (10 too high).", "our_tests_of_these_stacks": "In 12 stacks, longer leads with refined k-points moved the resistance by under 4%, but by 9% through graphene. In eight, denser k-points moved the work by under 1%. Relaxing 4 Å more of each lead moved the work by up to 3%, and the resistance by up to 4% in six joins and by 5, 9 and 21% through three crystalline films. In 12 joins drawn at random, a search of twice the effort from another seed found a form over 0.01 J/m² lower once, by 0.02 J/m². Another orientation can change both values far more. ", "limits": "A real join is often rough, mixed or contaminated. A small repeat has no widely spaced misfit dislocations, and fixes the crystals' orientation and strain."}, "layers_in_r²SCAN": {"lower Ru": {"crystal": "hcp", "surface_cells": 10, "principal_strains_in_the_plane_percent": [2.0, -2.6], "strain_along_the_normal_percent": 0.2}, "upper AuAl": {"crystal": "space group P2_1/m", "surface_cells": 2, "principal_strains_in_the_plane_percent": [2.7, -2.0], "strain_along_the_normal_percent": -0.1, "least_angle_between_its_closest_rows_and_those_of_the_crystal_below_deg": 8}, "atoms_added_to_the_lower_and_the_upper_lead's_perfect_face": [0, 0]}, "resistance": {"by_method": {"r²SCAN": {"specific_resistance_fOhm_m2": 2.25, "conductance_per_fOhm_m2": 0.2944, "perfect_crystal's_ballistic_conductance_per_fOhm_m2": {"lower Ru": 1.69, "upper AuAl": 0.589}, "percent_of_channels_reflected": {"lower Ru": 82.5, "upper AuAl": 50.0}, "percent_that_must_reflect_for_want_of_a_channel_at_the_same_wavevector_of_this_cell": {"lower Ru": 65.0, "upper AuAl": 0.0}, "change_in_the_resistance_on_every_other_k_point_percent": 0.7}, "PBEsol": {"specific_resistance_fOhm_m2": 2.24, "conductance_per_fOhm_m2": 0.2968, "perfect_crystal's_ballistic_conductance_per_fOhm_m2": {"lower Ru": 1.68, "upper AuAl": 0.598}, "percent_of_channels_reflected": {"lower Ru": 82.3, "upper AuAl": 50.4}, "percent_that_must_reflect_for_want_of_a_channel_at_the_same_wavevector_of_this_cell": {"lower Ru": 64.0, "upper AuAl": 0.0}, "change_in_the_resistance_on_every_other_k_point_percent": 0.0}, "LAK": {"specific_resistance_fOhm_m2": 2.23, "conductance_per_fOhm_m2": 0.2961, "perfect_crystal's_ballistic_conductance_per_fOhm_m2": {"lower Ru": 1.7, "upper AuAl": 0.586}, "percent_of_channels_reflected": {"lower Ru": 82.5, "upper AuAl": 49.5}, "percent_that_must_reflect_for_want_of_a_channel_at_the_same_wavevector_of_this_cell": {"lower Ru": 65.0, "upper AuAl": 0.0}, "change_in_the_resistance_on_every_other_k_point_percent": 0.8}, "PBEsol+SOC": {"specific_resistance_fOhm_m2": 2.28, "conductance_per_fOhm_m2": 0.2906, "perfect_crystal's_ballistic_conductance_per_fOhm_m2": {"lower Ru": 1.66, "upper AuAl": 0.585}, "percent_of_channels_reflected": {"lower Ru": 82.5, "upper AuAl": 50.3}, "percent_that_must_reflect_for_want_of_a_channel_at_the_same_wavevector_of_this_cell": {"lower Ru": 65.0, "upper AuAl": 0.0}, "change_in_the_resistance_on_every_other_k_point_percent": 0.2}}, "range_across_methods_as_percent_of_their_mean": 2.4, "what_it_adds_to_a_via_of_10_by_10_nm_in_r²SCAN_ohm": 22.5, "specific_resistance_if_the_join_scattered_every_electron_at_random_from_r²SCAN's_leads_fOhm_m2": 1.14}, "adhesion": {"lower Ru | upper AuAl": {"work_of_adhesion_J_m2": {"r²SCAN": 3.2, "PBEsol": 3.4, "RPBE": 2.53}, "work_functions_of_the_parted_faces_in_r²SCAN_eV": {"lower half": 4.99, "upper half": 4.75}}}, "other_low_forms": [{"r²SCAN_energy_over_the_given_form_J_m2": 0.044, "atoms_added_to_the_lower_and_the_upper_lead's_perfect_face": [0, 2], "r²SCAN_specific_resistance_fOhm_m2": 2.33, "doubts": ["Some of these results are doubtful; see the notes after them."], "notes_on_the_results": {"doubts": ["In r²SCAN: a crystal's potential in the slab strays from its bulk's by over 0.15 eV somewhere, so the slab may be too short."]}}], "with_copper_for_comparison": {"Cu(111) | Ru(0001)": {"specific_resistance_fOhm_m2": {"r²SCAN": 1.05, "PBEsol": 1.06, "LAK": 1.04}, "work_of_adhesion_J_m2": {"r²SCAN": 3.33, "PBEsol": 3.56, "RPBE": 2.57}}, "Cu(111) | AlAu2-terminated AuAl(101)": {"specific_resistance_fOhm_m2": {"r²SCAN": 0.923, "PBEsol": 0.904, "LAK": 0.941, "PBEsol+SOC": 0.94}, "work_of_adhesion_J_m2": {"r²SCAN": 2.33, "PBEsol": 2.49, "RPBE": 1.66}}}, "bonds_and_charges_in_r²SCAN": {"lower Ru | upper AuAl": {"spacing_of_the_two_first_layers_A": 2.26, "their_ranges_of_heights_A": [0.13, 0.26], "pairs_of_the_two_materials": {"Ru-Al": {"shortest_A": 2.53, "within_3.19_A": {"per_nm2": 19.1, "mean_A": 2.71}}, "Ru-Au": {"shortest_A": 2.69, "within_3.37_A": {"per_nm2": 20.6, "mean_A": 2.87}}}, "atoms_at_the_interface": {"lower Ru": {"Ru": {"atoms": 10, "mean_bader_charge_e": -0.21}}, "upper AuAl": {"Au": {"atoms": 4, "mean_bader_charge_e": -1.77}, "Al": {"atoms": 4, "mean_bader_charge_e": 1.82}}}}, "the leads' deeper relaxed planes": {"lower Ru": {"Ru": {"atoms": 20, "mean_bader_charge_e": 0.01}}, "upper AuAl": {"Al": {"atoms": 8, "mean_bader_charge_e": 1.94}, "Au": {"atoms": 8, "mean_bader_charge_e": -1.74}}}, "net_bader_charge_e_per_nm2": {"lower Ru": -3.0, "upper AuAl": 3.0}}, "notes": ["In r²SCAN, PBEsol and PBEsol+SOC: a crystal's potential in the slab strays from its bulk's by over 0.15 eV somewhere, so the slab may be too short."], "structure": {"about": "The relaxed slab. Its first 20 atoms and its next 24 are perfect crystal, which the lower and the upper lead continue.", "cell_A": [[7.0036, 0.0, 0.0], [-3.2462, 8.9914, 0.0], [0.0, 0.0, 36.0]], "atoms_A": [["Ru", 0.003, -0.008, 8.634], ["Ru", 0.43, 2.689, 8.634], ["Ru", 0.857, 5.387, 8.634], ["Ru", 1.284, 8.084, 8.634], ["Ru", 4.957, 1.79, 8.634], ["Ru", -1.62, 4.488, 8.634], ["Ru", -1.193, 7.185, 8.634], ["Ru", 2.48, 0.891, 8.634], ["Ru", 2.907, 3.589, 8.634], ["Ru", 3.334, 6.286, 8.634], ["Ru", -2.708, 7.501, 6.5], ["Ru", 0.965, 1.207, 6.5], ["Ru", 1.391, 3.904, 6.5], ["Ru", 1.818, 6.602, 6.5], ["Ru", 5.491, 0.308, 6.5], ["Ru", -1.085, 3.005, 6.5], ["Ru", -0.658, 5.703, 6.5], ["Ru", -0.232, 8.4, 6.5], ["Ru", 3.441, 2.106, 6.5], ["Ru", 3.868, 4.803, 6.5], ["Al", 2.058, 8.236, 23.335], ["Al", -1.444, 8.236, 23.335], ["Al", -1.537, 4.363, 23.953], ["Al", 1.965, 4.363, 23.953], ["Au", 0.245, 6.278, 24.133], ["Au", 3.747, 6.278, 24.133], ["Au", 5.376, 1.727, 24.204], ["Au", 1.874, 1.727, 24.204], ["Au", 3.65, 3.411, 25.847], ["Au", 0.148, 3.411, 25.847], ["Au", -1.469, 7.851, 25.918], ["Au", 2.033, 7.851, 25.918], ["Al", 3.56, 0.774, 26.098], ["Al", 0.058, 0.774, 26.098], ["Al", 3.722, 5.893, 26.716], ["Al", 0.22, 5.893, 26.716], ["Al", 5.401, 3.745, 27.721], ["Al", 1.899, 3.745, 27.721], ["Al", -1.44, 8.864, 28.339], ["Al", 2.061, 8.864, 28.339], ["Au", 3.588, 1.787, 28.52], ["Au", 0.086, 1.787, 28.52], ["Au", -1.531, 6.227, 28.59], ["Au", 1.971, 6.227, 28.59], ["Ru", -2.716, 7.519, 15.009], ["Ru", 0.978, 1.254, 15.051], ["Ru", 1.394, 3.936, 15.002], ["Ru", 1.827, 6.573, 15.013], ["Ru", 5.467, 0.355, 14.998], ["Ru", 5.881, 3.016, 14.981], ["Ru", -0.708, 5.749, 14.999], ["Ru", -0.207, 8.387, 15.01], ["Ru", 3.453, 2.131, 14.919], ["Ru", 3.87, 4.789, 14.962], ["Ru", 0.0, 0.016, 12.944], ["Ru", 0.43, 2.701, 12.925], ["Ru", 0.847, 5.401, 12.931], ["Ru", 1.286, 8.083, 12.908], ["Ru", 4.964, 1.799, 12.899], ["Ru", -1.614, 4.489, 12.903], ["Ru", -1.201, 7.191, 12.898], ["Ru", 2.474, 0.882, 12.91], ["Ru", 2.89, 3.604, 12.874], ["Ru", 3.325, 6.307, 12.916], ["Ru", -2.709, 7.513, 10.773], ["Ru", 0.962, 1.21, 10.777], ["Ru", 1.383, 3.911, 10.771], ["Ru", 1.82, 6.6, 10.773], ["Ru", 5.497, 0.301, 10.776], ["Ru", -1.081, 3.004, 10.767], ["Ru", -0.659, 5.706, 10.767], ["Ru", -0.228, 8.398, 10.773], ["Ru", 3.441, 2.104, 10.771], ["Ru", 3.869, 4.811, 10.775], ["Au", 0.416, 2.907, 17.312], ["Au", 3.712, 3.424, 17.275], ["Au", 1.635, 8.014, 17.361], ["Au", -1.277, 7.331, 17.389], ["Al", 0.076, 0.269, 17.203], ["Al", 3.026, 0.905, 17.13], ["Al", 0.624, 5.514, 17.189], ["Al", 3.52, 6.045, 17.212], ["Al", 1.966, 3.826, 19.085], ["Al", 5.567, 3.658, 18.87], ["Al", 2.027, 8.936, 19.65], ["Al", -1.321, 8.643, 19.576], ["Au", 0.209, 1.599, 19.797], ["Au", 3.511, 1.781, 19.696], ["Au", 2.043, 6.268, 19.634], ["Au", -1.481, 6.009, 19.898], ["Au", 0.335, 7.859, 21.487], ["Au", 3.806, 7.923, 21.427], ["Au", 5.408, 3.386, 21.477], ["Au", 1.914, 3.299, 21.607], ["Al", 0.272, 5.26, 21.665], ["Al", 3.622, 5.308, 21.629], ["Al", 3.655, 1.391, 22.278], ["Al", 0.097, 1.419, 22.345]]}, "run_times": ["r²SCAN relaxation of a bulk crystal, in our DFT code (2 atoms): 7 s on 8 vCPUs (AMD EPYC).", "r²SCAN relaxation of a bulk crystal, in our DFT code (8 atoms): 30 s on 16 vCPUs (AMD EPYC).", "r²SCAN relaxation of the bulk crystals on their common plane lattice, in our DFT code (8 atoms): 97 s on 16 vCPUs (Intel Xeon).", "search for the stack's forms with the learned potentials PET-MAD-XS and PET-MAD, 2 runs (98 atoms): 631 to 637 s each on 16 vCPUs (AMD EPYC).", "r²SCAN relaxation of the stack, in our DFT code, 5 runs (98 to 100 atoms): 355 to 5,158 s each on 16 vCPUs (AMD EPYC, Intel Xeon).", "r²SCAN single point of a strained bulk crystal, in our DFT code (8 atoms): 179 s on 16 vCPUs (Intel Xeon).", "r²SCAN single point, in our DFT code, 4 runs (48 to 100 atoms): 424 to 3,617 s each on 16 vCPUs (AMD EPYC, AMD EPYC 9755, Intel Xeon).", "r²SCAN relaxation of one of the parted halves, in our DFT code, 2 runs (48 to 50 atoms): 96 to 101 s each on 16 vCPUs (Intel Xeon, Intel Xeon 6975P-C).", "PBEsol relaxation of a bulk crystal, in our DFT code (2 atoms): 10 s on 8 vCPUs (AMD EPYC).", "PBEsol relaxation of a bulk crystal, in our DFT code (8 atoms): 33 s on 16 vCPUs (AMD EPYC).", "PBEsol single point, in our DFT code, 3 runs (48 to 98 atoms): 138 to 725 s each on 16 vCPUs (AMD EPYC, Intel Xeon 6975P-C).", "RPBE relaxation of a bulk crystal, in our DFT code (2 atoms): 7 s on 8 vCPUs (AMD EPYC).", "RPBE relaxation of a bulk crystal, in our DFT code (8 atoms): 38 s on 16 vCPUs (AMD EPYC).", "RPBE single point, in our DFT code, 3 runs (48 to 98 atoms): 203 to 566 s each on 16 vCPUs (AMD EPYC, AMD EPYC 9755).", "r²SCAN transmission in our DFT code, 2 runs (186 to 188 atoms): 86 to 104 s each on one H100.", "PBEsol transmission in our DFT code (186 atoms): 92 s on one H100.", "LAK transmission in our DFT code (186 atoms): 143 s on one H100.", "PBEsol+SOC transmission in our DFT code (186 atoms): 402 s on one H100."]}